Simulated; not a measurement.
{"formula": "Sr2CaI6", "space_group": "C2/m", "property": "effective masses", "method": {"name": "r²SCAN+rVV10 without spin–orbit coupling or phonons, as the bare bands' conductivity masses, averaged over each edge's carriers at 300 K", "program": "The DFT code and BoltzTraP2 26.3.1", "known_error": "In our tests against HSE06 with spin–orbit coupling, r²SCAN's mean masses were 8% off for the electrons of 12 semiconductors and 13% off for the holes of nine, which were mostly too light."}, "notes": ["A carrier's mass is the harmonic mean over directions.", "The distance to the next band is the least at one k-point, among the states within 0.1 eV of the edge.", "Spin–orbit coupling on its heavy atoms can change the masses markedly.", "Coordinates of k are in the reciprocal axes of the conventional cell.", "The remaining notes are on the crystal's structure and ground state.", "The gap of a halide in r²SCAN+rVV10 is typically 25 to 35% too narrow, by our tests.", "With spin–orbit coupling a gap in r²SCAN+rVV10 is usually too narrow, so it needn't be nearer the real one than the gap without."], "structure": {"cell": {"a": 19.337, "b": 4.654, "c": 8.851, "beta": 98.27}, "sites": [["Sr", "4i", 0.3341, 0, 0.6728], ["Ca", "2a", 0, 0, 0], ["I", "4i", 0.1638, 0, 0.0672], ["I", "4i", 0.1633, 0, 0.5855], ["I", "4i", 0.4955, 0, 0.2405]], "relaxed_in": "r²SCAN+rVV10", "starting_structure": "a calculated one from the Alexandria database"}, "values": {"electron_mass_mₑ": 0.64, "electron_masses_by_direction_mₑ": {"along b": 0.53, "at 25° from the normal to the ab plane": 0.62, "at 2° from [10−1]": 0.84}, "electron_mass_within_layers_mₑ": 0.58, "electron_density_of_states_mass_mₑ": 1.2, "effective_density_of_conduction_states_at_300_K_per_cm3": 3.3e+19, "conduction_bottom_at": "zone-boundary point k = (1, 0, 0)", "distance_to_the_next_conduction_band_eV": 0.31, "hole_mass_mₑ": 0.96, "hole_masses_by_direction_mₑ": {"at 20° from [10−1]": 0.5, "along b": 1.8, "at 22° from [101]": 1.9}, "hole_mass_within_layers_mₑ": 1.8, "hole_density_of_states_mass_mₑ": 1.1, "effective_density_of_valence_states_at_300_K_per_cm3": 3e+19, "valence_top_at": "Γ", "distance_to_the_next_valence_band_eV": 0.23}, "ground_state": {"method": "r²SCAN+rVV10", "program": "dft", "energy_above_hull_meV_per_atom": 14, "magnetic_order": "none"}, "run_times": {"this_property": ["r²SCAN+rVV10 single point with band energies, 6 runs (9 atoms, 25 k-points): from 12 s (bands at 270 k-points) to 37 s (bands at 114 k-points) on 16 vCPUs (Intel Xeon), summing to 2.2 min.", "BoltzTraP2, band interpolation and Boltzmann transport (9 atoms, 6 bands, 656 irreducible k-points): 31 s on 4 vCPUs (AMD EPYC).", "Together these used 38 vCPU-minutes."]}}